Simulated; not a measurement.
{"formula": "Ba2RhAgN", "space_group": "P4/mmm", "property": "relaxed structure and formation energy", "method": {"name": "r²SCAN+rVV10", "program": "dft"}, "notes": ["A learned potential took the relaxation's first steps, and DFT finished it. No distortion of lower symmetry was looked for, except any that an order of spins or orbitals brings, so the crystal may be unstable against one.", "The hull is built from a list of measured and predicted phases of these elements, in the same method. Most of those were relaxed by a learned potential and then loosely by DFT, which in a few left the potential's cell as it was.", "In our tests the cohesive energies of 22 transition metals missed by 0.4 eV per atom on average, and a compound carries its elements' errors in proportion.", "The states at the Fermi level are averaged over about 0.1 eV.", "The formation energy is relative to bcc Ba, fcc Rh, fcc Ag and N₂ molecules.", "Our list of phases has no other structure of this formula, so none was compared."], "values": {"formation_energy_eV_per_atom": -0.52, "energy_above_hull_meV_per_atom": 0, "cohesive_energy_eV_per_atom": 4.17, "band_gap_eV": 0.0, "states_at_fermi_level_per_eV_per_atom": 0.39, "unenhanced_sommerfeld_coefficient_mJ_per_K2_per_mol_of_atoms": 0.93, "density_g_per_cm3": 6.68, "volume_Å3_per_atom": 24.83, "magnetic_order": "none", "dimensions_of_bonding": 3, "is_polar": false, "nearest_neighbours_Å": {"Rh–N": 1.9, "Ba–N": 2.86, "Ba–Ag": 3.43}, "neighbours": {"Ba": "2 N at 2.86 Å (180° apart), 4 Rh at 3.43 Å and 4 Ag at 3.43 Å", "Rh": "2 N at 1.90 Å (180° apart) and 8 Ba at 3.43 Å", "Ag": "8 Ba at 3.43 Å and 2 Ag at 3.79 Å", "N": "2 Rh at 1.90 Å (180° apart) and 4 Ba at 2.86 Å [NRh₂Ba₄ octahedron]"}, "shortest_distances_of_other_pairs_Å": {"Ba–Ba": 3.79, "Rh–Rh": 3.79}, "lowest_mixture_of_other_formulas": [{"formula": "Ba5Rh3N3", "space_group": "P-62m", "share_of_atoms": 0.55, "formation_energy_eV_per_atom": -0.585, "structure_is_by_analogy": true}, {"formula": "BaAg2", "space_group": "Imma", "share_of_atoms": 0.3, "formation_energy_eV_per_atom": -0.259, "structure_is_from": "the Materials Project"}, {"formula": "BaRhN", "space_group": "P4/mmm", "share_of_atoms": 0.15, "formation_energy_eV_per_atom": -0.634, "structure_is_from": "our own calculations"}], "energy_above_that_mixture_meV_per_atom": -25}, "structure": {"cell": {"a": 5.722, "c": 3.792}, "sites": [["Ba", "2e", 0, 0.5, 0.5], ["Rh", "1a", 0, 0, 0], ["Ag", "1c", 0.5, 0.5, 0], ["N", "1b", 0, 0, 0.5]], "relaxed_in": "r²SCAN+rVV10", "before_relaxation": {"source": "a calculated one from the Open Quantum Materials Database", "space_group": "P4/mmm", "cell": {"a": 5.818, "c": 3.839}, "sites": [["Ba", "2e", 0, 0.5, 0.5], ["Rh", "1a", 0, 0, 0], ["Ag", "1c", 0.5, 0.5, 0], ["N", "1b", 0, 0, 0.5]]}}, "notes_on_the_results": {"notes": ["The relaxed crystal is itself among the listed phases, one from OQMD.", "No lower state came from starting with parallel spins. The first, coarse run had moments, which died in the relaxation."], "on_the_method": {"known_error": "On compounds with a large volume per atom in our tests, it missed measured formation enthalpies by 0.06 eV per atom and volumes by 1.7% on average. Its competing phases and elements may have used any of our builds. Put on one zero, their energies agreed within 0.13 meV per atom in nine of ten, but about one magnetic run in fifty ended in another state."}}, "run_times": {"relaxation_and_ground_state": ["The learned potential PET-MAD, first guess at the structure, which DFT may not use (5 atoms): 10 s on 4 vCPUs (Intel Xeon).", "r²SCAN+rVV10 single point, 5 runs (5 atoms): from 7 s (250 k-points, light settings) to 14 s (648 k-points) on 4 vCPUs (Intel Xeon), summing to 52 s.", "r²SCAN+rVV10 relaxation, 2 runs (5 atoms): 10 s (300 k-points, spin-polarised, 5 steps) and 10 s (648 k-points, 4 steps) on 16 vCPUs.", "r²SCAN+rVV10 single point with band energies (5 atoms, 350 k-points, bands at 165 k-points): 8 s on 4 vCPUs (AMD EPYC).", "Together these used 10 vCPU-minutes."]}}